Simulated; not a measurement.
{"formula": "Pd12Au3Ga", "space_group": "P4/mmm", "property": "Mössbauer parameters", "of": {"nucleus": "197Au"}, "method": {"name": "r²SCAN", "program": "dft", "known_error": "Those of linear gold(I) were 11 to 38% too small, and those of square-planar gold(III) up to 1.9 mm/s off, most of all where the measured one is near zero. These runs use the DFT code's usual PAW data, as the ground state did."}, "notes": ["The hyperfine field rests on the calculated magnetic order, leaves out its orbital and dipolar parts, which can be as large, and isn't given as a value. It has hardly been tested at this nucleus, and may be several times off.", "Spin–orbit coupling is left out, which can move the gradients at and beside Au. In our tests it moved some heavy elements' by next to nothing, and Bi's in Bi₂Se₃ by over half.", "The gradients are those of the magnetic state, whose order, uneven filling of the orbitals or slight distortion can give a site a gradient or an asymmetry that the structure's symmetry forbids."], "caution": "Some of these results are doubtful; see the notes after them.", "structure": {"cell": {"a": 3.972, "c": 15.525}, "sites": [["Pd", "1a", 0, 0, 0], ["Pd", "1b", 0, 0, 0.5], ["Pd", "2g", 0, 0, 0.2542], ["Pd", "4i", 0, 0.5, 0.1272], ["Pd", "4i", 0, 0.5, 0.3826], ["Au", "1c", 0.5, 0.5, 0], ["Au", "2h", 0.5, 0.5, 0.2546], ["Ga", "1d", 0.5, 0.5, 0.5]], "relaxed_in": "r²SCAN", "starting_structure": "a calculated one from the Alexandria database"}, "values": {"sites": {"Au1": {"isomer_shift_mm_per_s": null, "quadrupole_splitting_mm_per_s": -0.07, "Vzz_1e21_V_per_m2": -0.69, "asymmetry": 0, "Vzz_axis": "along c", "contact_hyperfine_field_T": null}, "Au2": {"isomer_shift_mm_per_s": null, "quadrupole_splitting_mm_per_s": 0.09, "Vzz_1e21_V_per_m2": 0.88, "asymmetry": 0, "Vzz_axis": "along c", "contact_hyperfine_field_T": null}}}, "ground_state": {"method": "r²SCAN", "program": "dft", "energy_above_hull_meV_per_atom": 9, "magnetic_order": "ferromagnetic", "kind_of_order_is_decided_in_this_method": false}, "notes_on_the_results": {"notes": ["The parameters are for atoms at rest. Velocities are for the γ ray of 77.3 keV. The splitting has the sign of eQVzz, for the ground level's tabulated quadrupole moment Q of +547 mb (Stone, IAEA, INDC(NDS)-0833, 2021). A site's number counts its element's sites in the structure's order.", "At Au1 the isomer shift comes out as +0.96 mm/s.", "At Au1, a coarser mesh of k-points changes the quadrupole splitting by 0.01 mm/s.", "At Au1 the calculation gives a contact hyperfine field of −1.8 T, counted as positive along the crystal's net spin moment.", "At Au2 the isomer shift comes out as +1.04 mm/s.", "At Au2 the calculation gives a contact hyperfine field of +1.0 T, counted as positive along the crystal's net spin moment.", "By Löwdin's projections in the DFT code, Au1's d orbitals hold 9.72 electrons, and dxy + dx²−y² − (dxz + dyz)/2 − dz² is 0.00, with z along the axis of Vzz; Au2's d orbitals hold 9.70 electrons, and dxy + dx²−y² − (dxz + dyz)/2 − dz² is 0.00, with z along the axis of Vzz. These counts move charge from anions to cations, so they compare only between sites with like neighbours, and to about 0.03 electron. A positive imbalance makes Vzz more positive, but uneven p orbitals, which aren't counted, often outweigh it.", "The isomer shift is against a source in Pt, from the density at the nucleus by a straight line that is fitted to the measured shifts of 12 sites. It misses those by nearly a fifth of their range, so the shift isn't given as a value.", "The remaining notes are on the crystal's structure and ground state.", "DFT often gives a metal weak moments that the real one lacks, so this one's may not be real."]}, "run_times": {"this_property": ["r²SCAN single point with electric field gradients (16 atoms, 768 k-points, spin-polarised): 3.1 min on 16 vCPUs (Intel Xeon).", "r²SCAN single point with electric field gradients on a coarser k-mesh as a check (16 atoms, 392 k-points, spin-polarised): 5.5 min on 4 vCPUs (Intel Xeon).", "r²SCAN single point (16 atoms, 864 k-points, spin-polarised): 2.2 min on 16 vCPUs (AMD EPYC).", "Together these used 1.8 vCPU-hours."]}}